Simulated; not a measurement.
{"formula": "AmP2O7", "space_group": "Pca2_1", "property": "magnetic ground state among collinear orders", "method": {"name": "r²SCAN", "program": "dft", "known_error": "On compounds of Ce, Yb and the actinides in our tests, it told rightly whether a magnet has a net moment or is an antiferromagnet in 29 of 41, and gave moments to 30 of 43 that have no magnetic order."}, "notes": ["The moments are spins alone, and a site's is that within a sphere whose radius is about 0.4 of its atom's shortest bond.", "A label such as Am1 counts that element's sites, in the structure's order.", "The values with spin–orbit coupling rest on a further run, with no atom moved and the spins started along c. All the others leave it out.", "Nearly all the compounds of Am from which the hull is built are copies of like elements' compounds, so a missing competing phase is likelier than usual.", "A partly filled 5f shell has several states in r²SCAN, and a calculation can end in one that is up to 0.1 eV per atom above the lowest, with another gap and another ranking of the magnetic orders. An order of the 5f electrons can distort a crystal far more here than it really does: in our tests it strained a cubic one by 3.5%. In our tests against measurement, r²SCAN bound trivalent americium too weakly, by about 0.8 eV for each Am atom, and tetravalent by 0.4. So it can make americium divalent where it really isn't.", "The moments on americium are the spins alone, without the orbital moment, which opposes the spin and is usually as large or larger. The real moments on americium, and their order, may be quite different, or they may vanish.", "r²SCAN puts the filled 5f levels of americium too high and the empty ones too low, so the real gap may be much wider than r²SCAN's, as it was by 1.5 to 2 eV in our tests of three dioxides."], "caution": "Some of these results are doubtful; see the notes after them.", "values": {"magnetic_order": "ferromagnetic", "kind_of_order_is_decided_in_this_method": false, "net_moment_μB_per_formula_unit": 5.0, "magnetisation_T": 0.37, "site_moments_μB": {"Am1": 4.61, "Am2": 4.61, "O13": -0.03}, "with_spin_orbit": {"sizes_of_spin_moments_μB": {"Am": 4.4}, "net_spin_moment_μB_per_formula_unit": 4.83}, "without_it_on_the_same_k_points": {"sizes_of_spin_moments_μB": {"Am": 4.61}, "net_spin_moment_μB_per_formula_unit": 5.0}, "list_of_orders_from_another_structure_or_filling": [{"order": "spins opposed in 1/3 of the Am–Am pairs at 6.22 Å", "energy_meV_per_magnetic_atom": -236}, {"order": "spins opposed in half of the Am–Am pairs at 6.22 Å", "energy_meV_per_magnetic_atom": -233}, {"order": "spins opposed in 2/3 of the Am–Am pairs at 6.22 Å", "energy_meV_per_magnetic_atom": -232}, {"order": "parallel spins", "energy_meV_per_magnetic_atom": 0}]}, "structure": {"cell": {"a": 8.644, "b": 16.808, "c": 8.633}, "sites": [["Am", "4a", 0.0002, 0.1339, 0], ["Am", "4a", 0.0131, 0.6201, 0.0569], ["P", "4a", 0.0922, 0.1801, 0.4112], ["P", "4a", 0.1002, 0.6693, 0.4408], ["P", "4a", 0.1033, 0.9329, 0.102], ["P", "4a", 0.1101, 0.4122, 0.1524], ["O", "4a", 0.0226, 0.0999, 0.4831], ["O", "4a", 0.0301, 0.2503, 0.503], ["O", "4a", 0.0389, 0.4035, 0.3122], ["O", "4a", 0.0424, 0.1807, 0.2426], ["O", "4a", 0.0463, 0.9153, 0.2641], ["O", "4a", 0.0481, 0.3397, 0.0494], ["O", "4a", 0.0633, 0.4885, 0.0734], ["O", "4a", 0.0808, 0.615, 0.3028], ["O", "4a", 0.099, 0.7566, 0.3965], ["O", "4a", 0.1082, 0.022, 0.0704], ["O", "4a", 0.2165, 0.3985, 0.6574], ["O", "4a", 0.2331, 0.1725, 0.9259], ["O", "4a", 0.2392, 0.6452, 0.5368], ["O", "4a", 0.2416, 0.8945, 0.5687]], "relaxed_in": "r²SCAN", "starting_structure": "a guess, made by putting other elements into another crystal's structure, with its cell estimated from like compounds, by learned potentials and a fit to DFT's volumes"}, "ground_state": {"method": "r²SCAN", "program": "dft", "energy_above_hull_meV_per_atom": 4}, "notes_on_the_results": {"notes": ["Opposed spins lay about as low or lower in the rougher runs, and that order may not have been relaxed in the structure by which parallel spins then gained, so the kind of order isn't decided.", "By their coarse meshes of k-points, the list's energies can be several meV off.", "The crystal's relaxation began in space group Pa-3 with 40 atoms in the primitive cell, and didn't keep that symmetry.", "This is the lowest state found from eight collinear starts. The list's distances and energies, per Am, are from rougher runs with fewer k-points, on the structure to which parallel spins first relaxed. With the two compared states relaxed and with the full k-points, the best other state lies 2.3 meV per Am higher. In the list, the state at 0 is a metal.", "Parallel spins gain 420 meV per Am on leaving the crystal's symmetry, under which the electrons share a degenerate level's orbitals equally. That comes from filling some of those orbitals rather than others, together with the distortion, and mostly from the filling if the atoms hardly move.", "Spin–orbit coupling, which the search of orders leaves out, splits an f shell's levels by itself, so the real crystal may gain nothing by distorting.", "The list is from before parallel spins gained 420 meV per Am, so its differences hold much of that gain, and aren't couplings of the spins."]}}